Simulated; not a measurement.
{"formula": "CaCu2F9", "space_group": "P321", "property": "lattice thermal conductivity", "of": {"temperature_K": 600}, "method": {"name": "the phonons' Boltzmann equation with three-phonon, four-phonon and isotope scattering but none by spins, and wave-like tunnelling between branches, on forces from r²SCAN", "program": "The DFT code, phono3py 4.13 and FourPhonon 1.3, with our own scripts for the force constants", "known_error": "Our test against measurement left out runs that failed such a check."}, "notes": ["The crystal is taken as perfectly ordered, and any mixing of its elements on one kind of site, as in a solid solution, would usually lower the conductivity, and greatly if their masses differ widely.", "An element's sites are numbered in the order in which the structure lists them.", "Wavevectors q are in the reciprocal axes of the conventional cell.", "The remaining notes are on the crystal's structure and ground state.", "r²SCAN can choose the wrong magnetic order, or give one to a crystal that really has none."], "caution": "Some of these results are doubtful; see the notes after them.", "values": {"conductivity_W_per_m_K": null}, "structure": {"cell": {"a": 4.911, "c": 7.19}, "sites": [["Ca", "1a", 0, 0, 0], ["Cu", "2d", "1/3", "2/3", 0.3521], ["F", "3f", 0.6365, 0, 0.5], ["F", "6g", 0.0352, 0.365, 0.2032]], "relaxed_in": "r²SCAN", "starting_structure": "a calculated one, made by putting other elements into a structure from the Materials Project or the Crystallography Open Database and relaxing it with the learned potential PET-OMat"}, "ground_state": {"method": "r²SCAN", "program": "dft", "energy_above_hull_meV_per_atom": 77, "magnetic_order": "antiferromagnetic"}, "notes_on_the_results": {"notes": ["The conductivity isn't settled, since the fitted force constants miss the cubic forces by 35.6%, where the limit is 25%. That is a failure of the fit, which in a magnet or a metal can come of the electrons changing their state as the atoms move.", "In displacements as large as thermal motion's at 600 K the cubic forces are 31.6% of the harmonic ones, and we trust force constants of the lattice at rest only up to 30%. Its phonons' widths are on average 21.5% of their frequencies, counting none as over 100%, where we trust this perturbation theory only up to 8%. The solution itself came to 1.09 W/(m K), as a mean over directions. That and the figures below may be far off, and count as no values. In our tests, crystals that were too anharmonic mostly came out at 0.4 to 0.9 times their measured conductivities, but CuI at 4 times. The force constants were fitted to the forces in 58 randomly displaced supercells, without the long-range forces of Born charges, for which the crystal's gap in r²SCAN is too narrow.", "By direction, the solution came to 0.86 W/(m K) in the plane of a and b, and 1.56 along c.", "The forces are those of the antiferromagnetic state that was calculated, at 0 K. Its spins then have less symmetry than the crystal, so the fit averages the force constants over their domains, and misses the harmonic forces by 9.8%. Heat that the spins carry is left out, and so is their scattering of phonons. That scattering would lower the lattice's part, above all where the spins are disordered. In our test at 300 K, MnF₂, MnO and MnTe, and NiO and Fe₂O₃ with a U, came out at 0.7 to 1.4 times their measured conductivities, but Cr₂O₃ at 3.4 times.", "The heat capacity is 3.17 MJ/(m³ K). In displacements as large as classical thermal motion's, the cubic forces are 32% of the harmonic ones. The strongest bonds set that figure, which says little of a loosely held atom. Over all the modes, most of which carry little heat, the phonons' widths are on average 21.5% of their frequencies. Four-phonon collisions make 31% of the scattering of those that carry the heat.", "Half of the heat is carried by phonons below 41 cm⁻¹, and nine tenths below 148, in a spectrum that reaches 585 and whose widest gap runs from 375 to 493. Half is carried by free paths of over 2.6 nm, in modes that hold 0.59% of the heat capacity. Half is carried by phonons that are faster than 2.4 km/s, and half by those that live longer than 1.1 ps. These medians follow whichever modes still carry the heat, so more scattering can raise them.", "By frequency, in steps of 25 cm⁻¹ from zero, the shares of the heat are 26, 36, 14, 5, 4, 4, 2, 1, 1 and 1%, with 4% above 250. By branch, counted from the lowest at each wavevector, the first 6 carry 26, 26, 26, 3, 2 and 2%, and the other 30 together 15%.", "These are the 8 modes with the largest shares of the heat on this mesh of 847 wavevectors, each with its number of equivalent wavevectors, its frequency, speed and lifetime, and their joint share: branch 2 at q = (1/11, 0, 0), ×6, 18 cm⁻¹, 3.4 km/s, 6.6 ps, 7.4%; branch 3 at q = (1/11, 0, 0), ×6, 26 cm⁻¹, 4.3 km/s, 3.2 ps, 5.7%; branch 1 at q = (1/11, 0, 0), ×6, 11 cm⁻¹, 3.2 km/s, 5.2 ps, 5.1%; branch 3 at q = (0, 0, 1/7), ×2, 34 cm⁻¹, 5.0 km/s, 5.3 ps, 4.5%; branch 2 at q = (0, 1/11, 1/7), ×6, 24 cm⁻¹, 3.0 km/s, 5.0 ps, 3.7%; branch 3 at q = (1/11, 0, 1/7), ×6, 42 cm⁻¹, 4.3 km/s, 2.1 ps, 3.3%; branch 1 at q = (0, 1/11, 1/7), ×6, 14 cm⁻¹, 2.8 km/s, 3.9 ps, 2.6%; branch 3 at q = (0, 1/11, 1/7), ×6, 46 cm⁻¹, 3.9 km/s, 1.4 ps, 1.7%. The modes nearest Γ also stand for the longer waves that the mesh misses, so their shares, and those of the lowest frequencies, depend on the mesh. The four-phonon rates are sampled at random, so the lifetime and share of a mode that is scattered mostly that way can be far off.", "It would be 16% higher without four-phonon scattering, the same with one isotope of each element, and the same by relaxation times, which treat every collision as resisting the flow. Tunnelling between modes gives 67% of it, or 0.73 W/(m K), which is left out of the shares of the heat above. Our own correction for the longest sound waves, which phono3py's mesh samples poorly, gives 5% of the conductivity. In grains of 100 nm, whose walls scatter every phonon, it is 1.06 W/(m K), or 97% as much. That includes 0.73 W/(m K) of tunnelling, which was calculated again with the walls' scattering added to the modes' widths. Of the heat in those grains, tunnelling aside, half is carried below 42 cm⁻¹ and nine tenths below 155, and the lowest three branches carry 76%. With tunnelling, the conductivity within such a grain is 0.85 W/(m K) along a, 0.85 along b and 1.50 along c. Tunnelling isn't calculated again for the mean values without four-phonon scattering and with one isotope of each element, but is held at 0.73 W/(m K).", "By the fitted force constants, the lowest optical mode at Γ is 88 cm⁻¹, with 83% of its kinetic energy on F (82% on F2) and 11% on Cu; and the lowest mode of the waves that double the cell, at A, is 44 cm⁻¹, moving the atoms mostly perpendicular to c, with 72% of its kinetic energy on F (60% on F2 and 13% on F1) and 25% on Cu. A mode can be low because its atoms are heavy, so these shares needn't show which atom is held most loosely.", "At 600 K its phonons are strongly damped. Heat then also shifts their frequencies, which is left out, and can change the value by a third or more.", "A separate calculation of its harmonic spectrum, by frozen waves, found no imaginary mode at its own wavevectors.", "The remaining notes are on the crystal's structure and ground state.", "In its magnetic order, a distortion strains the crystal by up to 2.0% and shifts atoms by up to 0.06 Å, which is averaged out in the structure that is given.", "Without a U, the gap in r²SCAN of a compound with moments on an open d shell can be several times too narrow."]}, "run_times": {"this_property": ["Drawing of randomly displaced supercells: 2 s on 4 vCPUs (AMD EPYC).", "r²SCAN single point, 62 runs (spin-polarised): from 71 s (72 atoms, 18 k-points) to 9.2 min (120 atoms, 18 k-points) on 16 vCPUs (Intel Xeon), summing to 3.5 h.", "phono3py and FourPhonon, phonon Boltzmann transport with three-phonon scattering and randomly sampled four-phonon processes, after a fit of force constants to given forces (12 atoms, 847 three-phonon q-points): 5.9 min on 16 vCPUs (Intel Xeon).", "Together these used 57 vCPU-hours."]}}